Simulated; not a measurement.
{"formula": "CaCrO4", "space_group": "I4_1/amd", "property": "surface energy and band edges", "of": {"face": "(1 0 1)", "termination": "O, with Cr at 1.61 Å, O at 1.70 Å and 2 O at 2.36 Å beneath it as cut"}, "method": {"name": "r²SCAN on a slab, with HSE06 for the band edges that are marked so", "program": "dft", "known_error": "In our tests on ten faces, ionisation energies were on average 0.4 eV off in HSE06 and 0.8 in r²SCAN, and up to 1.1 and 1.7 too low (MgO), and seven faces' affinities 0.3 and 0.4 eV off on average, and up to 0.9 and 1.2; the surface energy is untested."}, "notes": ["The band edges are the crystal's own, and leave out the face's states in the gap.", "The cut isn't flat, but goes round some atoms.", "The cut breaks 17.4 Ca–O (2.38 to 2.49 Å) bonds per nm², for the two new faces together.", "The slab is bare and stoichiometric. A learned potential (PET-OMat) chose its cut and starting positions, from which r²SCAN relaxed it, with its middle held. A reconstruction may have been missed.", "The remaining notes are on the crystal's structure and ground state.", "In a chromate or an alkali metal's vanadate, the gap in r²SCAN can be too wide, as four were by 15 to 23% in our tests."], "structure": {"origin_choice": 2, "cell": {"a": 7.23, "c": 6.254}, "sites": [["Ca", "4a", 0, 0.75, 0.125], ["Cr", "4b", 0, 0.25, 0.375], ["O", "16h", 0, 0.0702, 0.2154]], "relaxed_in": "r²SCAN", "starting_structure": "a measured one from the Crystallography Open Database", "slab": {"atoms": 60, "thickness_A": 23.7, "surface_cell": {"a": 5.99, "b": 5.99, "gamma": 105.8}}}, "values": {"surface_energy_J_per_m2": 0.69, "ionisation_energy_eV": 9.17, "electron_affinity_eV": 6.57, "ionisation_energy_hse06_eV": 9.91, "electron_affinity_hse06_eV": 6.21, "gap_at_face_eV": 1.81, "filled_surface_states_above_valence_top_eV": 0.79, "tensile_surface_stress_averaged_over_directions_N_per_m": 0.6, "outer_atoms_move_out_from_slab_middle_A": {"O": -0.08}}, "ground_state": {"method": "r²SCAN", "program": "dft", "energy_above_hull_meV_per_atom": 0, "magnetic_order": "none"}, "notes_on_the_results": {"notes": ["Another cut of this face gives 0.63 J/m²."]}, "run_times": {"this_property": ["The learned potential PET-OMat, first guess at the structure, which DFT may not use (12 atoms): 13 s on 4 vCPUs (Intel Xeon).", "The learned potential PET-OMat, screening and relaxations of candidate slabs, 3 runs (at most 128 atoms): from 78 s (1 face) to 8.5 min (13 faces) on 16 vCPUs (AMD EPYC), summing to 12 min.", "r²SCAN relaxation in a fixed cell, 8 runs (9 k-points, cell with vacuum): from 10 s (36 atoms, 5 steps) to 23 s (60 atoms, 5 steps) on 16 vCPUs (AMD EPYC), summing to 2.1 min.", "r²SCAN single point, 8 runs: from 11 s (12 atoms, 96 k-points) to 37 s (36 atoms, 12 k-points, cell with vacuum) on 4 vCPUs (AMD EPYC), summing to 2.9 min.", "r²SCAN single point, 7 runs (cell with vacuum): from 10 s (36 atoms, 16 k-points) to 23 s (48 atoms, 16 k-points) on 16 vCPUs (AMD EPYC), summing to 1.9 min.", "r²SCAN single point with band energies, 4 runs (cell with vacuum): from 30 s to 46 s (both of those: 60 atoms, 16 k-points, bands at 24 k-points) on 16 vCPUs (AMD EPYC), summing to 2.5 min.", "r²SCAN single point with band energies, 2 runs (12 atoms, bands at 1 k-point): 7 s (4×4×4 k-mesh) and 7 s (45 k-points) on 4 vCPUs (AMD EPYC).", "HSE06 single point (12 atoms, 4×4×4 k-mesh): 9 s on 16 vCPUs (AMD EPYC).", "HSE06 single point, 4 runs (36 atoms, cell with vacuum): from 3.9 min (4 k-points) to 7.9 min (9 k-points) on 16 vCPUs (AMD EPYC), summing to 21 min.", "Together these used 11 vCPU-hours.", "These runs were for 4 cuts of its faces together."]}}